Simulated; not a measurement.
{"formula": "LaTiO3", "space_group": "Pm-3m", "property": "surface energy and work function", "of": {"face": "(3 1 0)", "terminations": ["2 O, with LaTiO at 0.62 Å beneath it as cut", "LaTiO, with 2 O at 0.62 Å beneath it as cut"]}, "method": {"name": "r²SCAN on a slab", "program": "dft", "known_error": "In our r²SCAN tests, work functions were 0.2 eV too low on average and up to 0.7 (37 faces of 16 crystals), and five elements' mean surface energies within 21% of measurement; compounds' are untested."}, "notes": ["The surface stress is rough: in our test on one face of a metal, it went from 0.8 to 1.9 N/m with the mesh and the thickness.", "The cut breaks 28.6 La–O (2.78 Å) and 8.2 Ti–O (1.97 Å) bonds per nm², for the two new faces together.", "The slab's two sides differ, so its energy and stress are their means, and any pair of numbers is in the order of the terminations.", "The slab's atoms weren't shaken in DFT, so any distortion that orders the orbitals at the face may have been missed. In our tests with a U on six faces whose ions have a choice of orbitals, shaking lowered two surface energies, by 12 and 23%.", "The slab is bare and stoichiometric. A learned potential (PET-OMat) chose its cut and starting positions, from which r²SCAN relaxed it, with its middle held. A reconstruction may have been missed, and no other thickness was tried.", "The remaining notes are on the crystal's structure and ground state.", "A real form can lie above another if it is made at high pressure or temperature. DFT can also misrank two forms, as r²SCAN puts rutile above anatase, and hcp Co above bcc."], "caution": "Some of these results are doubtful; see the notes after them.", "structure": {"cell": {"a": 3.933}, "sites": [["La", "1a", 0, 0, 0], ["Ti", "1b", 0.5, 0.5, 0.5], ["O", "3c", 0, 0.5, 0.5]], "relaxed_in": "r²SCAN", "starting_structure": "a calculated one from the Materials Project", "slab": {"atoms": 45, "thickness_A": 11.2, "surface_cell": {"a": 3.93, "b": 12.44, "gamma": 90.0}}}, "values": {"mean_surface_energy_J_per_m2": 1.36, "work_function_eV": [2.26, 2.3], "mean_tensile_surface_stress_averaged_over_directions_N_per_m": 2.0, "outer_atoms_move_out_from_slab_middle_A": [{"O": {"least": -0.41, "greatest": -0.25}}, {"Ti": -0.01, "O": 0.19, "La": -0.34}]}, "ground_state": {"method": "r²SCAN", "program": "dft", "energy_above_hull_meV_per_atom": 42, "magnetic_order": "none"}, "notes_on_the_results": {"notes": ["Relaxed in a learned potential, the crystal itself gains a little by distorting, which may have lowered this surface energy by up to 0.09 J/m².", "In r²SCAN+U (U = 1.4 eV on Ti) the crystal is a metal. Here it's relaxed and cut without the U, which our slabs keep only for closed shells, or for magnets with a clear gap. The slab's d or f electrons may still have settled in other orbitals than the crystal's, which isn't checked directly.", "Another cut of this face gives 1.34 J/m², as the mean of its two sides.", "Another cut of this face, which the learned potential puts about as low or lower, wasn't calculated to the end or failed a check.", "The remaining notes are on the crystal's structure and ground state.", "The crystal lies 42 meV per atom above another structure of this formula, a measured one (COD 1532652) in space group Pnma."]}, "run_times": {"this_property": ["The learned potential PET-OMat, first guess at the structure, which DFT may not use (5 atoms): 9 s on 4 vCPUs (Intel Xeon).", "The learned potential PET-OMat, screening and relaxations of candidate slabs, 4 runs (at most 112 atoms): from 70 s (1 face) to 4.2 min (7 faces) on 16 vCPUs, summing to 8.9 min.", "r²SCAN relaxation in a fixed cell, 7 runs (cell with vacuum): from 94 s (30 atoms, 50 k-points, 9 steps) to 3.2 min (35 atoms, 42 k-points, 14 steps) on 16 vCPUs (AMD EPYC), summing to 15 min.", "r²SCAN single point, 9 runs: from 46 s (10 atoms, 1,855 k-points) to 2.0 min (90 atoms, 35 k-points, cell with vacuum) on 16 vCPUs (AMD EPYC), summing to 12 min.", "r²SCAN single point, 3 runs (5 atoms): from 31 s (3,710 k-points) to 45 s (3,280 k-points) on 4 vCPUs (AMD EPYC), summing to 1.9 min.", "Together these used 9.8 vCPU-hours.", "These runs were for 7 cuts of its faces together."]}}